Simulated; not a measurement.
{"formula": "La2ReOs2B5", "space_group": "C2", "property": "Mössbauer parameters", "of": {"nucleus": "189Os"}, "method": {"name": "r²SCAN", "program": "dft", "known_error": "These runs use's own PAW data, which differ from the ground state's."}, "notes": ["The parameters are for atoms at rest. Velocities are for the γ ray of 36.2 keV. The coupling is eQVzz, for the ground level's tabulated quadrupole moment Q of +860 mb (Stone, IAEA, INDC(NDS)-0833, 2021).", "The isomer shift is against a source of ¹⁸⁹Ir, from the density at the nucleus by a straight line that is fitted to the measured shifts of 5 sites. So few sites, none of them in an alloy, make the known error itself unsure, and three of them are complex ions, which we calculated in salts of our own choice. We haven't compared this nucleus's calculated couplings with measured ones.", "Spin–orbit coupling is left out, which can move the gradients at and beside Re and Os. In our tests it moved some heavy elements' by next to nothing, and Bi's in Bi₂Se₃ by over half.", "Where the asymmetry is near 1, the signs and Vzz's axis say little."], "values": {"sites": {"Os": {"isomer_shift_mm_per_s": -0.63, "quadrupole_coupling_mm_per_s": -9.02, "Vzz_1e21_V_per_m2": -12.7, "asymmetry": 0.82, "Vzz_axis": "towards a neighbouring B"}}}, "structure": {"cell": {"a": 10.828, "b": 4.11, "c": 8.104, "beta": 125.31}, "sites": [["La", "4c", 0.1663, 0, 0.7608], ["Re", "2a", 0, 0.2246, 0], ["Os", "4c", 0.1326, 0.49, 0.4055], ["B", "2b", 0, 0.4963, 0.5], ["B", "4c", 0.0279, 0.731, 0.1209], ["B", "4c", 0.1437, 0.0043, 0.3144]], "relaxed_in": "r²SCAN", "starting_structure": "a calculated one from the Open Quantum Materials Database"}, "ground_state": {"method": "r²SCAN", "program": "dft", "energy_above_hull_meV_per_atom": 0, "magnetic_order": "none"}, "notes_on_the_results": {"notes": ["By Löwdin's projections in the DFT code, Os's d orbitals hold 6.80 electrons, and dxy + dx²−y² − (dxz + dyz)/2 − dz² is +0.05, with z along the axis of Vzz. These counts move charge from anions to cations, so they compare only between sites with like neighbours, and to about 0.03 electron. A positive imbalance makes Vzz more positive, but uneven p orbitals, which aren't counted, often outweigh it."]}, "run_times": {"this_property": ["r²SCAN single point with electric field gradients (10 atoms, 2,688 k-points): 3.5 min on 16 vCPUs (Intel Xeon).", "r²SCAN single point with electric field gradients on a coarser k-mesh as a check (10 atoms, 1,344 k-points): 2.4 min on 4 vCPUs (Intel Xeon).", "r²SCAN single point (10 atoms, 576 k-points): 20 s on 16 vCPUs (Intel Xeon).", "Together these used 71 vCPU-minutes."]}}